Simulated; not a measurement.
{"material": "Pt(111) on ZrO₂-ended BaZrO₃(001) (cubic perovskite structure)", "family": "metal films on oxides and halides", "design": {"metal": "Pt(111)", "substrate": "BaZrO3(001):ZrO2"}, "interface": "Pt(111) on ZrO₂-ended BaZrO₃(001) (cubic perovskite structure)", "metal_structure": "fcc", "model": "A clean film on a clean face, at 0 K. It is strained to a common cell with at least six of its atoms to a layer, and never to a smaller one or a multiple of that, even where the two lattices match, so it usually meets the face at many different sites. The work of adhesion is the work to part them, or twice the metal's surface energy if that is less. The contact angle follows from it by the Young–Dupré equation.", "method": "r²SCAN+rVV10 with PAW at 450 eV, in the DFT code. The learned potential PET-MAD searched for the face's reconstruction and the film's placing, and DFT relaxed the lowest that it found, with the ceramic's lower half held and the film's outer layers rigid. There is no dipole correction. Each material's crystal and surface energy, and an insulator's band edges, were calculated once beforehand, and aren't among this design's timed runs.", "check_against_measurements": {"summary": "The work of adhesion was compared with published wetting, mostly read at second hand (Harding 1970, Ogino 1973, Li 1992, Gladkikh 2015, and others). Nearly all is of liquid drops, whose works were divided by 0.78, the median ratio of the liquids' measured tensions to the calculated surface energies. On 46 pairs, changes were 0.73 J/m² off, against 0.84 for predicting none, but changes of substrate alone were no better than predicting none, and Fe, Co and Ni on silica came out about 1 J/m² too low. So the least change is supported only for a change of metal. A single contact angle, fitted to all pairs, does better, at 0.60. Pairs that reacted in the laboratory were left out, though some are allowed here, such as Ti on MgO. The angle was not scored, and the height and the barrier are unchecked. Three pairs that were found later, on Y₂O₃ and BaTiO₃, were missed by 0.4 to 0.6 J/m², and leave those figures nearly as they are. Only 16 of the listed crystals were compared, so the rest are unchecked, as are films of Sb, Bi and compounds.", "properties": {"work of adhesion": {"bar": "missed, with an error in a change of 0.73 J/m² where at most 0.45 was allowed, and 73% of signs right where 80% were needed", "least_change_taken_as_resolved": "0.8 J/m²"}}, "failed": {"a work of adhesion's change between two substrates": "an error in a change of 0.68 J/m², against a bar of 0.45 and 0.60 for predicting no change"}}, "known_limit": "The work to part is the strained film's, while the metal's surface energy is the unstrained one. The contact angle, the cap on the work of adhesion and any interface energy therefore mix the two, and may be biased where the strain changes the film's area by over 5%, as it does in this cell. The size of that bias wasn't calculated.", "work_of_adhesion_J_per_m2": 1.43, "work_to_part_J_per_m2": 1.43, "work_to_part_before_sides_relax_J_per_m2": 2.06, "work_to_part_by_PET_MAD_J_per_m2": 0.99, "contact_angle_degrees": 109, "metal_surface_energy_J_per_m2": 2.1, "ceramic_surface_energy_mean_of_both_faces_J_per_m2": 1.36, "first_layer_above_highest_ceramic_atom_angstrom": 2.27, "first_layer_to_nearest_ceramic_atom": {"Pt–Ba": {"least_angstrom": 4.53, "mean_angstrom": 4.8}, "Pt–O": {"least_angstrom": 2.15, "mean_angstrom": 2.77}, "Pt–Zr": {"least_angstrom": 2.71, "mean_angstrom": 3.05}}, "area_angstrom2": 105.5, "film_principal_strains": [0.0466, 0.0071], "angle_as_laid_between_film_shortest_in_plane_bond_and_face_shortest_repeat_degrees": 0.0, "k_mesh": [3, 2, 1], "electron_barrier_with_HSE06_edges_eV": 2.24, "ceramic_HSE06_gap_on_its_mesh_eV": 4.71, "barrier_range_over_the_middle_atoms_eV": 0.7, "barrier_definition": "The bulk's HSE06 conduction edge, lined up on the electrostatic potential at the slab's middle atoms, less the slab's r²SCAN+rVV10 Fermi level. The range is the span of those atoms' line-ups. That span is between single sites of a thin, relaxed slab, and isn't the mean's error. In 101 test designs the innermost atoms alone moved the mean by at most about 0.25 eV.", "bulk_HSE06_and_r2SCAN_edges_seconds_on_16_CPUs": 10, "structure_relaxed_by_PET_MAD": {"cell_angstrom": [[-8.387, 0.0, 0.0], [-4.193, -12.58, 0.0], [0.0, 0.0, 26.426]], "elements": ["Ba", "Ba", "Ba", "Ba", "Ba", "Ba", "O", "O", "O", "O", "O", "O", "Zr", "Zr", "Zr", "Zr", "Zr", "Zr", "O", "O", "O", "O", "O", "O", "O", "O", "O", "O", "O", "O", "Ba", "Ba", "Ba", "Ba", "Ba", "Ba", "O", "O", "O", "O", "O", "O", "Zr", "Zr", "Zr", "Zr", "Zr", "Zr", "O", "O", "O", "O", "O", "O", "O", "O", "O", "O", "O", "O", "Pt", "Pt", "Pt", "Pt", "Pt", "Pt", "Pt", "Pt", "Pt", "Pt", "Pt", "Pt", "Pt", "Pt", "Pt", "Pt", "Pt", "Pt", "Pt", "Pt", "Pt", "Pt", "Pt", "Pt", "Pt", "Pt", "Pt", "Pt", "Pt", "Pt", "Pt", "Pt", "Pt", "Pt", "Pt", "Pt", "Pt", "Pt", "Pt", "Pt", "Pt", "Pt", "Pt", "Pt", "Pt", "Pt", "Pt", "Pt", "Pt", "Pt", "Pt", "Pt", "Pt", "Pt", "Pt", "Pt", "Pt", "Pt", "Pt", "Pt"], "positions_angstrom": [[-8.388, -8.39, 5.616], [-8.388, -4.197, 5.616], [-4.195, -8.39, 5.616], [-4.195, -4.197, 5.616], [-4.195, -0.003, 5.616], [-0.001, -0.003, 5.616], [-6.288, -6.286, 5.5], [-6.288, -2.093, 5.5], [-10.482, -6.286, 5.5], [-2.095, -2.093, 5.5], [-6.288, -10.48, 5.5], [-10.482, -10.48, 5.5], [-6.29, -6.29, 7.541], [-6.29, -2.097, 7.541], [-2.097, -6.29, 7.541], [-2.097, -2.097, 7.541], [-6.29, -10.483, 7.541], [-10.483, -10.483, 7.541], [-8.387, -6.29, 7.541], [-8.387, -2.097, 7.541], [-4.193, -6.29, 7.541], [-4.193, -2.097, 7.541], [-8.387, -10.483, 7.541], [-4.193, -10.483, 7.541], [-6.29, -8.387, 7.541], [-6.29, -4.193, 7.541], [-10.483, -8.387, 7.541], [-2.097, -4.193, 7.541], [-2.097, 0.0, 7.541], [-6.29, 0.0, 7.541], [-8.385, -8.391, 9.778], [-8.386, -4.188, 9.779], [-4.194, -8.408, 9.701], [-4.192, -4.175, 9.703], [-4.195, 0.038, 9.673], [-0.0, -0.048, 9.675], [-6.383, -6.286, 9.762], [-6.417, -2.252, 9.704], [-2.004, -6.286, 9.761], [-1.969, -2.253, 9.703], [-6.414, -10.317, 9.699], [-10.357, -10.318, 9.699], [-6.252, -6.296, 11.806], [-6.236, -2.0, 11.749], [-10.524, -6.295, 11.806], [-2.154, -2.001, 11.748], [-6.238, -10.586, 11.737], [-10.538, -10.585, 11.736], [-8.389, -6.305, 11.886], [-8.388, -1.803, 11.911], [-4.194, -6.288, 11.459], [-4.194, -2.126, 11.414], [-8.388, -10.77, 11.89], [-4.194, -10.462, 11.406], [-6.444, -8.426, 11.925], [-6.462, -4.146, 11.92], [-10.332, -8.425, 11.924], [-1.927, -4.146, 11.919], [-2.1, 0.0, 11.312], [-6.29, 0.001, 11.316], [-12.583, -8.778, 14.355], [-6.931, -8.714, 14.033], [-13.948, -11.298, 14.338], [-9.844, -8.712, 14.033], [-8.385, -11.191, 13.993], [-7.013, -13.72, 14.325], [-11.216, -11.296, 14.341], [-9.765, -13.719, 14.325], [-8.394, -16.226, 14.356], [-12.581, -14.026, 14.006], [-11.131, -16.493, 14.027], [-5.535, -6.245, 14.406], [-14.039, -16.488, 14.028], [-8.39, -6.329, 14.032], [-11.246, -6.241, 14.407], [-12.585, -7.112, 16.568], [-7.046, -7.065, 16.459], [-5.637, -9.595, 16.494], [-9.737, -7.066, 16.458], [-8.391, -9.499, 16.258], [-7.031, -12.031, 16.474], [-11.145, -9.594, 16.494], [-9.753, -12.031, 16.475], [-8.391, -14.566, 16.527], [-12.585, -12.246, 16.471], [-11.221, -14.682, 16.395], [-9.821, -17.103, 16.508], [-13.947, -14.682, 16.395], [-12.584, -17.141, 16.306], [-15.348, -17.102, 16.508], [-4.197, -5.4, 18.66], [-6.993, -5.4, 18.66], [-5.595, -7.916, 18.66], [-9.788, -5.4, 18.66], [-8.391, -7.916, 18.66], [-6.993, -10.432, 18.66], [-11.186, -7.916, 18.66], [-9.788, -10.432, 18.66], [-8.391, -12.948, 18.66], [-12.584, -10.432, 18.66], [-11.186, -12.948, 18.66], [-9.788, -15.464, 18.66], [-13.982, -12.948, 18.66], [-12.584, -15.464, 18.66], [-15.38, -15.464, 18.66], [-12.584, -8.755, 20.926], [-6.993, -8.755, 20.926], [-13.982, -11.271, 20.926], [-9.788, -8.755, 20.926], [-8.391, -11.271, 20.926], [-6.993, -13.787, 20.926], [-11.186, -11.271, 20.926], [-9.788, -13.787, 20.926], [-8.391, -16.303, 20.926], [-12.584, -13.787, 20.926], [-11.186, -16.303, 20.926], [-5.595, -6.239, 20.926], [-13.982, -16.303, 20.926], [-8.391, -6.239, 20.926], [-11.186, -6.239, 20.926]]}, "structure_relaxed_by_DFT": {"cell_angstrom": [[-8.387, 0.0, 0.0], [-4.193, -12.58, 0.0], [0.0, 0.0, 26.426]], "elements": ["Ba", "Ba", "Ba", "Ba", "Ba", "Ba", "O", "O", "O", "O", "O", "O", "Zr", "Zr", "Zr", "Zr", "Zr", "Zr", "O", "O", "O", "O", "O", "O", "O", "O", "O", "O", "O", "O", "Ba", "Ba", "Ba", "Ba", "Ba", "Ba", "O", "O", "O", "O", "O", "O", "Zr", "Zr", "Zr", "Zr", "Zr", "Zr", "O", "O", "O", "O", "O", "O", "O", "O", "O", "O", "O", "O", "Pt", "Pt", "Pt", "Pt", "Pt", "Pt", "Pt", "Pt", "Pt", "Pt", "Pt", "Pt", "Pt", "Pt", "Pt", "Pt", "Pt", "Pt", "Pt", "Pt", "Pt", "Pt", "Pt", "Pt", "Pt", "Pt", "Pt", "Pt", "Pt", "Pt", "Pt", "Pt", "Pt", "Pt", "Pt", "Pt", "Pt", "Pt", "Pt", "Pt", "Pt", "Pt", "Pt", "Pt", "Pt", "Pt", "Pt", "Pt", "Pt", "Pt", "Pt", "Pt", "Pt", "Pt", "Pt", "Pt", "Pt", "Pt", "Pt", "Pt"], "positions_angstrom": [[-8.388, -8.39, 5.616], [-8.388, -4.197, 5.616], [-4.195, -8.39, 5.616], [-4.195, -4.197, 5.616], [-4.195, -0.003, 5.616], [-0.001, -0.003, 5.616], [-6.288, -6.286, 5.5], [-6.288, -2.093, 5.5], [-10.482, -6.286, 5.5], [-2.095, -2.093, 5.5], [-6.288, -10.48, 5.5], [-10.482, -10.48, 5.5], [-6.29, -6.29, 7.541], [-6.29, -2.097, 7.541], [-2.097, -6.29, 7.541], [-2.097, -2.097, 7.541], [-6.29, -10.483, 7.541], [-10.483, -10.483, 7.541], [-8.387, -6.29, 7.541], [-8.387, -2.097, 7.541], [-4.193, -6.29, 7.541], [-4.193, -2.097, 7.541], [-8.387, -10.483, 7.541], [-4.193, -10.483, 7.541], [-6.29, -8.387, 7.541], [-6.29, -4.193, 7.541], [-10.483, -8.387, 7.541], [-2.097, -4.193, 7.541], [-2.097, 0.0, 7.541], [-6.29, 0.0, 7.541], [-8.388, -8.38, 9.746], [-8.388, -4.19, 9.745], [-4.194, -8.407, 9.68], [-4.194, -4.164, 9.678], [-4.195, 0.054, 9.656], [-0.001, -0.057, 9.659], [-6.401, -6.277, 9.744], [-6.429, -2.257, 9.701], [-1.989, -6.278, 9.745], [-1.959, -2.256, 9.7], [-6.431, -10.305, 9.692], [-10.344, -10.305, 9.692], [-6.251, -6.284, 11.769], [-6.238, -1.997, 11.727], [-10.527, -6.284, 11.77], [-2.152, -1.996, 11.725], [-6.239, -10.576, 11.708], [-10.538, -10.578, 11.709], [-8.389, -6.286, 11.878], [-8.389, -1.796, 11.916], [-4.196, -6.276, 11.422], [-4.195, -2.13, 11.413], [-8.388, -10.742, 11.894], [-4.195, -10.453, 11.389], [-6.453, -8.414, 11.894], [-6.482, -4.138, 11.903], [-10.327, -8.415, 11.895], [-1.911, -4.138, 11.901], [-2.105, 0.008, 11.295], [-6.286, 0.008, 11.296], [-12.591, -8.728, 14.292], [-6.937, -8.69, 14.025], [-13.952, -11.25, 14.323], [-9.858, -8.69, 14.027], [-8.398, -11.187, 14.014], [-7.011, -13.697, 14.31], [-11.23, -11.244, 14.324], [-9.782, -13.698, 14.312], [-8.396, -16.178, 14.28], [-12.59, -13.915, 14.02], [-11.132, -16.431, 14.038], [-5.538, -6.2, 14.38], [-14.05, -16.426, 14.039], [-8.4, -6.299, 14.032], [-11.257, -6.194, 14.379], [-12.583, -7.102, 16.505], [-7.036, -7.087, 16.405], [-5.625, -9.574, 16.444], [-9.745, -7.08, 16.399], [-8.388, -9.52, 16.234], [-7.038, -12.032, 16.433], [-11.151, -9.566, 16.442], [-9.742, -12.026, 16.426], [-8.39, -14.583, 16.472], [-12.582, -12.294, 16.398], [-11.207, -14.706, 16.354], [-9.804, -17.084, 16.453], [-13.96, -14.702, 16.35], [-12.582, -17.179, 16.297], [-15.36, -17.081, 16.452], [-4.194, -5.425, 18.58], [-6.99, -5.425, 18.58], [-5.592, -7.941, 18.58], [-9.785, -5.425, 18.58], [-8.388, -7.941, 18.58], [-6.99, -10.457, 18.58], [-11.183, -7.941, 18.58], [-9.785, -10.457, 18.58], [-8.388, -12.973, 18.58], [-12.581, -10.457, 18.58], [-11.183, -12.973, 18.58], [-9.785, -15.489, 18.58], [-13.978, -12.973, 18.58], [-12.581, -15.489, 18.58], [-15.376, -15.489, 18.58], [-12.581, -8.78, 20.846], [-6.99, -8.78, 20.846], [-13.978, -11.296, 20.846], [-9.785, -8.78, 20.846], [-8.387, -11.296, 20.846], [-6.99, -13.812, 20.846], [-11.183, -11.296, 20.846], [-9.785, -13.812, 20.846], [-8.387, -16.328, 20.846], [-12.581, -13.812, 20.846], [-11.183, -16.328, 20.846], [-5.592, -6.264, 20.846], [-13.978, -16.328, 20.846], [-8.387, -6.264, 20.846], [-11.183, -6.264, 20.846]]}, "notes_on_the_results": {"warnings": ["The ceramic's highest atom, from which the height is taken, is one O that stands 0.20 Å higher than the top of the bare face. It needn't have risen alone."]}, "run_times": ["search of a film's placings with PET-MAD (120 atoms): 90 s on 16 vCPUs (AMD EPYC).", "r²SCAN+rVV10 relaxation of a slab, 5 runs (60 to 120 atoms): 40 to 293 s each on 16 vCPUs (AMD EPYC).", "r²SCAN+rVV10 levels of a slab (120 atoms): 97 s on 16 vCPUs (AMD EPYC)."]}